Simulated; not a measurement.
{"formula": "GdAs", "space_group": "Fm-3m", "property": "relaxed structure and formation energy", "method": {"name": "r²SCAN+rVV10", "program": "dft", "known_error": "On compounds with a large volume per atom in our tests, it missed measured formation enthalpies by 0.06 eV per atom and volumes by 1.7% on average."}, "notes": ["A learned potential took the relaxation's first steps, and DFT finished it. No distortion of lower symmetry was looked for, except any that an order of spins or orbitals brings, so the crystal may be unstable against one.", "The hull is built from a list of measured and predicted phases of these elements, in the same method. Most of those were relaxed by a learned potential and then loosely by DFT, which in a few left the potential's cell as it was.", "The states at the Fermi level are averaged over about 0.1 eV.", "The formation energy is relative to ferromagnetic hcp Gd and grey As.", "Our list of phases has no other structure of this formula, so none was compared."], "caution": "Some of these results are doubtful; see the notes after them.", "values": {"formation_energy_eV_per_atom": -1.761, "energy_above_hull_meV_per_atom": 0, "cohesive_energy_eV_per_atom": 5.44, "band_gap_eV": 0.0, "states_at_fermi_level_per_eV_per_atom": 0.08, "unenhanced_sommerfeld_coefficient_mJ_per_K2_per_mol_of_atoms": 0.19, "density_g_per_cm3": 7.66, "volume_Å3_per_atom": 25.18, "magnetic_order": "antiferromagnetic", "kind_of_order_is_decided_in_this_method": false, "net_moment_μB_per_formula_unit": 0.0, "dimensions_of_bonding": 3, "is_polar": false, "nearest_neighbours_Å": {"Gd–As": 2.93}, "neighbours": {"Gd": "6 As at 2.93 Å [GdAs₆ octahedron]", "As": "6 Gd at 2.93 Å"}, "lowest_mixture_of_other_formulas": [{"formula": "Gd4As3", "space_group": "I-43d", "share_of_atoms": 0.7, "formation_energy_eV_per_atom": -1.506, "structure_is_by_analogy": true}, {"formula": "GdAs2", "space_group": "P2_1/c", "share_of_atoms": 0.3, "formation_energy_eV_per_atom": -1.142, "structure_is_by_analogy": true}], "energy_above_that_mixture_meV_per_atom": -364}, "measured": ["Measured at an unlisted temperature: a = 5.854 Å (Wyckoff, Crystal Structures, volume 1, 1963; COD 9008637). The relaxed volume is 0.4% larger.", "The measured magnetic order is antiferromagnetic, in a type-II pattern, with spins alternating along [111], at low temperature (quoted by Larson and Lambrecht, arXiv:cond-mat/0604374, 2006).", "The measured Néel temperature is 18.7 K (quoted by Natali et al., arXiv:1208.2410, 2012).", "The measured Weiss temperature is −11.8 K, from the high-temperature susceptibility (quoted by Natali et al., arXiv:1208.2410, 2012).", "A real order can be non-collinear, or repeat over a longer distance than any of the few arrangements that are calculated.", "Measured: formation enthalpy -74.4 kcal/mol (NaCl structure).", "Measured: volume 25.08 Å³/atom (diffraction)."], "structure": {"cell": {"a": 5.862}, "sites": [["Gd", "4a", 0, 0, 0], ["As", "4b", 0.5, 0.5, 0.5]], "relaxed_in": "r²SCAN+rVV10", "before_relaxation": {"source": "a measured one from the Crystallography Open Database", "space_group": "Fm-3m", "cell": {"a": 5.854}, "sites": [["Gd", "4a", 0, 0, 0], ["As", "4b", 0.5, 0.5, 0.5]]}}, "notes_on_the_results": {"notes": ["The relaxed crystal is itself among the listed phases, one from the Materials Project, and the Materials Project or the COD lists a sample in its space group.", "The magnetic order is undecided, since the lowest states are too close to rank with confidence.", "It has no gap, as the valence and conduction bands overlap, by at least 0.48 eV.", "r²SCAN+rVV10 can choose the wrong magnetic order in a metal."]}, "run_times": {"relaxation_and_ground_state": ["r²SCAN+rVV10 single point, 5 runs (spin-polarised): from 7 s (2 atoms, 6×6×6 k-mesh) to 41 s (4 atoms, 864 k-points, light settings) on 4 vCPUs (Intel Xeon), summing to 1.9 min.", "r²SCAN+rVV10 single point (8 atoms, 432 k-points, spin-polarised, light settings): 21 s on 16 vCPUs (AMD EPYC).", "r²SCAN+rVV10 relaxation (2 atoms, 12×12×12 k-mesh, spin-polarised, 4 steps): 45 s on 4 vCPUs (Intel Xeon).", "r²SCAN+rVV10 relaxation, 2 runs (spin-polarised): 17 s (2 atoms, 16×16×16 k-mesh, 2 steps) and 53 s (4 atoms, 2,048 k-points, 4 steps) on 16 vCPUs (Intel Xeon).", "r²SCAN+rVV10 single point with band energies, 3 runs (4 atoms, 2,048 k-points, spin-polarised): from 25 s (bands at 213 k-points) to 36 s (bands at 739 k-points) on 16 vCPUs, summing to 88 s.", "Together these used 59 vCPU-minutes."]}}